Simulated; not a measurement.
{"material": "amorphous Hf₀.₈Y₀.₂O₁.₃₈N₀.₃₅ on 4H-SiC", "family": "amorphous insulators on GaN and silicon carbide", "design": {"channel": "4H-SiC", "host": "Hf", "guest": "Y", "share": 0.2, "nitrogen": 0.2}, "what": "one periodic stack of amorphous Hf₀.₈Y₀.₂O₁.₃₈N₀.₃₅ and 4H-SiC(0001), with two interfaces", "formula": "Hf28Y7C120H24N15O56Si120", "method": "Quenched from the melt with the learned potential PET-MAD, and partly relaxed in r²SCAN with the channel's inner planes held. The barriers use this stack's line-up, HSE06 edges for the channel, and dielectric-dependent PBE0 edges for the vibrating glass. The channel is two mirrored halves, whose backs are capped with hydrogen and face each other across a gap.", "check_against_measurements": {"summary": "Barriers for holes were compared with 18 photoemission values from three groups, mostly of simple oxides on GaN. A change of insulator within one group's values was 0.63 eV off, against 1.03 eV for predicting no change, but among the metal oxides alone it was hardly better than predicting no change. Barriers for electrons failed the same check (1.6 eV off, no better than no change), and oxynitrides, the interface's own dipole and the other properties are unchecked.", "properties": {"barrier for holes": {"bar": "missed, with an error in a change of 0.63 eV, where 0.5 was allowed and predicting no change gives 1.03", "least_change_taken_as_resolved": "0.65 eV"}}, "failed": {"barrier for electrons": "an error in a change of 1.63 eV, against a bar of 0.50 and 1.60 for predicting no change"}}, "known_limit": "Against 12 measured cases on GaN and SiC, ten of this method's conduction edges were within about 0.8 eV, as often high as low. MgO's was about 3 eV too low, and that of an oxide of Al and Ti 1.5 eV too high. So a change in the barrier for electrons between insulators was no better than predicting none.", "caveats": ["By our own rule, a cell is partly crystallised if its cations' strongest Bragg peak is over half a perfect crystal's. Glassy ones have 0.15 to 0.4 of it, and some lie between.", "The hybrid's gaps of these glasses can miss those of real films by about 2 eV either way. Silica's is 9.9 eV against a measured 8.9 (Afanas'ev and Stesmans, 2000), and MgO's barriers on GaN are 2.3 eV for holes and 0.1 for electrons, against a measured 1.2 and 2.8 (Supardan and colleagues, 2019)."], "against_photoemission": "This very pair wasn't compared. In the check's HfO₂ on 4H-SiC, the insulator's conduction edge over the channel's valence edge is 0.23 eV above one group's measured value, and the barrier for holes is 0.57 eV above one group's measured value. Nitrogen moves the valence edge, and this design may miss by another amount.", "quench_ps": 14.1, "partly_crystallised": false, "strongest_bragg_peak_of_the_cations": 0.345, "barriers_ev": {"electrons": 0.741, "holes": 0.886}, "r2scan_gap_at_one_k_point_ev": 1.86, "largest_force_left_ev_angstrom": 0.594, "structure_from_learned_potential": {"lattice_angstrom": [[9.228, 5.328, 0.0], [-9.228, 5.328, 0.0], [0.0, 0.0, 43.82]], "sites_fractional": [["Si", 0.0113, 0.5056, 0.6253], ["Si", 0.1712, 0.8385, 0.6251], ["Si", 0.0019, 0.9958, 0.627], ["Si", 0.1699, 0.335, 0.625], ["Si", 0.337, 0.6703, 0.6258], ["Si", 0.3347, 0.1683, 0.6248], ["Si", 0.5027, 0.5076, 0.6246], ["Si", 0.6715, 0.8392, 0.6251], ["Si", 0.5033, 0.0016, 0.6279], ["Si", 0.6583, 0.3323, 0.6252], ["Si", 0.8379, 0.6657, 0.626], ["Si", 0.8323, 0.1724, 0.6261], ["C", 0.1721, 0.6729, 0.6109], ["C", 0.3378, 0.0031, 0.6114], ["C", 0.1663, 0.1653, 0.6119], ["C", 0.3339, 0.5028, 0.6107], ["C", 0.5035, 0.8363, 0.6118], ["C", 0.4976, 0.3369, 0.6103], ["C", 0.673, 0.672, 0.611], ["C", 0.8383, 0.0056, 0.6123], ["C", 0.6652, 0.1683, 0.6116], ["C", 0.8351, 0.4972, 0.6124], ["C", 0.0023, 0.833, 0.6111], ["C", 0.0026, 0.3352, 0.6112], ["Si", 0.1676, 0.6678, 0.5679], ["Si", 0.3344, 0.0005, 0.5682], ["Si", 0.1663, 0.1661, 0.5682], ["Si", 0.3332, 0.5005, 0.5678], ["Si", 0.5005, 0.834, 0.5683], ["Si", 0.4994, 0.3337, 0.5676], ["Si", 0.668, 0.6679, 0.568], ["Si", 0.8345, 0.0011, 0.5685], ["Si", 0.6661, 0.1666, 0.5683], ["Si", 0.8335, 0.4992, 0.5684], ["Si", 0.0002, 0.8334, 0.568], ["Si", 0.0002, 0.3335, 0.568], ["C", 0.1667, 0.5, 0.5537], ["C", 0.3333, 0.8333, 0.5537], ["C", 0.1667, 1.0, 0.5537], ["C", 0.3333, 0.3333, 0.5537], ["C", 0.5, 0.6667, 0.5537], ["C", 0.5, 0.1667, 0.5537], ["C", 0.6667, 0.5, 0.5537], ["C", 0.8333, 0.8333, 0.5537], ["C", 0.6667, 1.0, 0.5537], ["C", 0.8333, 0.3333, 0.5537], ["C", 0.0, 0.6667, 0.5537], ["C", 0.0, 0.1667, 0.5537], ["Si", 0.1667, 0.5, 0.5105], ["Si", 0.3333, 0.8333, 0.5105], ["Si", 0.1667, 1.0, 0.5105], ["Si", 0.3333, 0.3333, 0.5105], ["Si", 0.5, 0.6667, 0.5105], ["Si", 0.5, 0.1667, 0.5105], ["Si", 0.6667, 0.5, 0.5105], ["Si", 0.8333, 0.8333, 0.5105], ["Si", 0.6667, 1.0, 0.5105], ["Si", 0.8333, 0.3333, 0.5105], ["Si", 0.0, 0.6667, 0.5105], ["Si", 0.0, 0.1667, 0.5105], ["C", 0.1667, 0.6667, 0.4961], ["C", 0.3333, 0.0, 0.4961], ["C", 0.1667, 0.1667, 0.4961], ["C", 0.3333, 0.5, 0.4961], ["C", 0.5, 0.8333, 0.4961], ["C", 0.5, 0.3333, 0.4961], ["C", 0.6667, 0.6667, 0.4961], ["C", 0.8333, 0.0, 0.4961], ["C", 0.6667, 0.1667, 0.4961], ["C", 0.8333, 0.5, 0.4961], ["C", 0.0, 0.8333, 0.4961], ["C", 0.0, 0.3333, 0.4961], ["Si", 0.1667, 0.6667, 0.453], ["Si", 0.3333, 0.0, 0.453], ["Si", 0.1667, 0.1667, 0.453], ["Si", 0.3333, 0.5, 0.453], ["Si", 0.5, 0.8333, 0.453], ["Si", 0.5, 0.3333, 0.453], ["Si", 0.6667, 0.6667, 0.453], ["Si", 0.8333, 0.0, 0.453], ["Si", 0.6667, 0.1667, 0.453], ["Si", 0.8333, 0.5, 0.453], ["Si", 0.0, 0.8333, 0.453], ["Si", 0.0, 0.3333, 0.453], ["C", 1.0, 0.5, 0.4388], ["C", 0.1667, 0.8333, 0.4388], ["C", 0.0, 0.0, 0.4388], ["C", 0.1667, 0.3333, 0.4388], ["C", 0.3333, 0.6667, 0.4388], ["C", 0.3333, 0.1667, 0.4388], ["C", 0.5, 0.5, 0.4388], ["C", 0.6667, 0.8333, 0.4388], ["C", 0.5, 1.0, 0.4388], ["C", 0.6667, 0.3333, 0.4388], ["C", 0.8333, 0.6667, 0.4388], ["C", 0.8333, 0.1667, 0.4388], ["Si", 1.0, 0.5, 0.3955], ["Si", 0.1667, 0.8333, 0.3955], ["Si", 0.0, 0.0, 0.3955], ["Si", 0.1667, 0.3333, 0.3955], ["Si", 0.3333, 0.6667, 0.3955], ["Si", 0.3333, 0.1667, 0.3955], ["Si", 0.5, 0.5, 0.3955], ["Si", 0.6667, 0.8333, 0.3955], ["Si", 0.5, 1.0, 0.3955], ["Si", 0.6667, 0.3333, 0.3955], ["Si", 0.8333, 0.6667, 0.3955], ["Si", 0.8333, 0.1667, 0.3955], ["C", 0.1667, 0.6667, 0.3812], ["C", 0.3333, 0.0, 0.3812], ["C", 0.1667, 0.1667, 0.3812], ["C", 0.3333, 0.5, 0.3812], ["C", 0.5, 0.8333, 0.3812], ["C", 0.5, 0.3333, 0.3812], ["C", 0.6667, 0.6667, 0.3812], ["C", 0.8333, 0.0, 0.3812], ["C", 0.6667, 0.1667, 0.3812], ["C", 0.8333, 0.5, 0.3812], ["C", 0.0, 0.8333, 0.3812], ["C", 0.0, 0.3333, 0.3812], ["H", 0.1667, 0.6667, 0.3567], ["H", 0.3333, 0.0, 0.3567], ["H", 0.1667, 0.1667, 0.3567], ["H", 0.3333, 0.5, 0.3567], ["H", 0.5, 0.8333, 0.3567], ["H", 0.5, 0.3333, 0.3567], ["H", 0.6667, 0.6667, 0.3567], ["H", 0.8333, 0.0, 0.3567], ["H", 0.6667, 0.1667, 0.3567], ["H", 0.8333, 0.5, 0.3567], ["H", 0.0, 0.8333, 0.3567], ["H", 0.0, 0.3333, 0.3567], ["Si", 0.9991, 0.5018, 0.0081], ["Si", 0.1682, 0.842, 0.9988], ["Si", 0.9984, 0.0019, 0.9983], ["Si", 0.169, 0.3348, 0.0009], ["Si", 0.3336, 0.6688, 0.0005], ["Si", 0.3306, 0.1697, 0.0007], ["Si", 0.4961, 0.5028, 0.9986], ["Si", 0.6644, 0.8367, 0.998], ["Si", 0.4981, 0.0042, 0.9998], ["Si", 0.6611, 0.3316, 0.9987], ["Si", 0.8316, 0.667, 0.9978], ["Si", 0.8311, 0.1689, 0.9997], ["C", 0.1656, 0.6715, 0.0137], ["C", 0.3321, 0.0027, 0.0149], ["C", 0.1628, 0.1658, 0.0148], ["C", 0.3328, 0.5023, 0.0151], ["C", 0.4996, 0.8367, 0.0143], ["C", 0.4994, 0.3374, 0.0138], ["C", 0.6662, 0.669, 0.0124], ["C", 0.8323, 0.0024, 0.0131], ["C", 0.6665, 0.1697, 0.0139], ["C", 0.83, 0.4998, 0.0134], ["C", 0.9978, 0.8343, 0.0126], ["C", 0.9993, 0.3342, 0.0146], ["Si", 0.1673, 0.6685, 0.0581], ["Si", 0.333, 0.0004, 0.0575], ["Si", 0.1659, 0.166, 0.0575], ["Si", 0.3343, 0.5004, 0.0576], ["Si", 0.5007, 0.834, 0.0572], ["Si", 0.4998, 0.334, 0.0571], ["Si", 0.6664, 0.6675, 0.0565], ["Si", 0.8328, 0.9999, 0.0568], ["Si", 0.6661, 0.1668, 0.0572], ["Si", 0.8318, 0.4999, 0.0579], ["Si", 0.9996, 0.8342, 0.0567], ["Si", 0.9997, 0.3327, 0.0584], ["C", 0.1667, 0.5, 0.0717], ["C", 0.3333, 0.8333, 0.0717], ["C", 0.1667, 1.0, 0.0717], ["C", 0.3333, 0.3333, 0.0717], ["C", 0.5, 0.6667, 0.0717], ["C", 0.5, 0.1667, 0.0717], ["C", 0.6667, 0.5, 0.0717], ["C", 0.8333, 0.8333, 0.0717], ["C", 0.6667, 1.0, 0.0717], ["C", 0.8333, 0.3333, 0.0717], ["C", 0.0, 0.6667, 0.0717], ["C", 0.0, 0.1667, 0.0717], ["Si", 0.1667, 0.5, 0.1149], ["Si", 0.3333, 0.8333, 0.1149], ["Si", 0.1667, 1.0, 0.1149], ["Si", 0.3333, 0.3333, 0.1149], ["Si", 0.5, 0.6667, 0.1149], ["Si", 0.5, 0.1667, 0.1149], ["Si", 0.6667, 0.5, 0.1149], ["Si", 0.8333, 0.8333, 0.1149], ["Si", 0.6667, 1.0, 0.1149], ["Si", 0.8333, 0.3333, 0.1149], ["Si", 0.0, 0.6667, 0.1149], ["Si", 0.0, 0.1667, 0.1149], ["C", 0.1667, 0.6667, 0.1293], ["C", 0.3333, 0.0, 0.1293], ["C", 0.1667, 0.1667, 0.1293], ["C", 0.3333, 0.5, 0.1293], ["C", 0.5, 0.8333, 0.1293], ["C", 0.5, 0.3333, 0.1293], ["C", 0.6667, 0.6667, 0.1293], ["C", 0.8333, 0.0, 0.1293], ["C", 0.6667, 0.1667, 0.1293], ["C", 0.8333, 0.5, 0.1293], ["C", 0.0, 0.8333, 0.1293], ["C", 0.0, 0.3333, 0.1293], ["Si", 0.1667, 0.6667, 0.1724], ["Si", 0.3333, 0.0, 0.1724], ["Si", 0.1667, 0.1667, 0.1724], ["Si", 0.3333, 0.5, 0.1724], ["Si", 0.5, 0.8333, 0.1724], ["Si", 0.5, 0.3333, 0.1724], ["Si", 0.6667, 0.6667, 0.1724], ["Si", 0.8333, 0.0, 0.1724], ["Si", 0.6667, 0.1667, 0.1724], ["Si", 0.8333, 0.5, 0.1724], ["Si", 0.0, 0.8333, 0.1724], ["Si", 0.0, 0.3333, 0.1724], ["C", 1.0, 0.5, 0.1866], ["C", 0.1667, 0.8333, 0.1866], ["C", 0.0, 0.0, 0.1866], ["C", 0.1667, 0.3333, 0.1866], ["C", 0.3333, 0.6667, 0.1866], ["C", 0.3333, 0.1667, 0.1866], ["C", 0.5, 0.5, 0.1866], ["C", 0.6667, 0.8333, 0.1866], ["C", 0.5, 1.0, 0.1866], ["C", 0.6667, 0.3333, 0.1866], ["C", 0.8333, 0.6667, 0.1866], ["C", 0.8333, 0.1667, 0.1866], ["Si", 1.0, 0.5, 0.2298], ["Si", 0.1667, 0.8333, 0.2298], ["Si", 0.0, 0.0, 0.2298], ["Si", 0.1667, 0.3333, 0.2298], ["Si", 0.3333, 0.6667, 0.2298], ["Si", 0.3333, 0.1667, 0.2298], ["Si", 0.5, 0.5, 0.2298], ["Si", 0.6667, 0.8333, 0.2298], ["Si", 0.5, 1.0, 0.2298], ["Si", 0.6667, 0.3333, 0.2298], ["Si", 0.8333, 0.6667, 0.2298], ["Si", 0.8333, 0.1667, 0.2298], ["C", 0.1667, 0.6667, 0.2442], ["C", 0.3333, 0.0, 0.2442], ["C", 0.1667, 0.1667, 0.2442], ["C", 0.3333, 0.5, 0.2442], ["C", 0.5, 0.8333, 0.2442], ["C", 0.5, 0.3333, 0.2442], ["C", 0.6667, 0.6667, 0.2442], ["C", 0.8333, 0.0, 0.2442], ["C", 0.6667, 0.1667, 0.2442], ["C", 0.8333, 0.5, 0.2442], ["C", 0.0, 0.8333, 0.2442], ["C", 0.0, 0.3333, 0.2442], ["H", 0.1667, 0.6667, 0.2686], ["H", 0.3333, 0.0, 0.2686], ["H", 0.1667, 0.1667, 0.2686], ["H", 0.3333, 0.5, 0.2686], ["H", 0.5, 0.8333, 0.2686], ["H", 0.5, 0.3333, 0.2686], ["H", 0.6667, 0.6667, 0.2686], ["H", 0.8333, 0.0, 0.2686], ["H", 0.6667, 0.1667, 0.2686], ["H", 0.8333, 0.5, 0.2686], ["H", 0.0, 0.8333, 0.2686], ["H", 0.0, 0.3333, 0.2686], ["O", 0.6465, 0.5032, 0.7156], ["Hf", 0.793, 0.278, 0.8134], ["Hf", 0.7877, 0.7495, 0.8584], ["O", 0.659, 0.3321, 0.9612], ["Hf", 0.4229, 0.6023, 0.8655], ["O", 0.6798, 0.8498, 0.6635], ["O", 0.7692, 0.9315, 0.7859], ["O", 0.1145, 0.6139, 0.7835], ["N", 0.9544, 0.4307, 0.8406], ["Y", 0.6281, 0.4743, 0.9272], ["N", 0.1136, 0.1201, 0.7891], ["O", 0.1328, 0.2804, 0.851], ["N", 0.5103, 0.523, 0.663], ["O", 0.2724, 0.9414, 0.7894], ["Y", 0.1618, 0.42, 0.8127], ["Hf", 0.0131, 0.1807, 0.9357], ["O", 0.6206, 0.6053, 0.7721], ["Hf", 0.0072, 0.7875, 0.6957], ["O", 0.787, 0.3974, 0.9058], ["O", 0.1944, 0.8634, 0.7228], ["O", 0.0939, 0.1424, 0.7314], ["Hf", 0.2801, 0.7934, 0.7581], ["O", 0.0985, 0.3974, 0.9108], ["Hf", 0.6092, 0.9023, 0.8126], ["O", 0.7834, 0.0984, 0.8359], ["O", 0.8249, 0.1803, 0.6637], ["O", 0.6559, 0.843, 0.9604], ["O", 0.2083, 0.9314, 0.9004], ["O", 0.5665, 0.7473, 0.7167], ["Hf", 0.4434, 0.0956, 0.8184], ["O", 0.1089, 0.1388, 0.8995], ["Y", 0.9991, 0.7904, 0.9262], ["O", 0.0035, 0.982, 0.6649], ["O", 0.8572, 0.7949, 0.7219], ["O", 0.6321, 0.3288, 0.6627], ["O", 0.1744, 0.8584, 0.9612], ["Hf", 0.9759, 0.6149, 0.8174], ["O", 0.6181, 0.2743, 0.8344], ["O", 0.4852, 0.504, 0.9608], ["N", 0.4548, 0.2417, 0.7826], ["O", 0.0775, 0.6618, 0.8973], ["Hf", 0.9328, 0.094, 0.7646], ["Hf", 0.2174, 0.5107, 0.6932], ["N", 0.611, 0.7538, 0.8445], ["Hf", 0.349, 0.0456, 0.9333], ["O", 0.9943, 0.0042, 0.9599], ["Hf", 0.3072, 0.25, 0.876], ["Hf", 0.4864, 0.834, 0.938], ["O", 0.4061, 0.4544, 0.9012], ["O", 0.752, 0.3021, 0.7316], ["O", 0.7865, 0.5914, 0.8372], ["O", 0.4479, 0.7728, 0.78], ["Hf", 0.2957, 0.5012, 0.9342], ["O", 0.3324, 0.6659, 0.663], ["Hf", 0.2826, 0.2405, 0.7576], ["Hf", 0.35, 0.0088, 0.6926], ["N", 0.1651, 0.3319, 0.9627], ["Hf", 0.289, 0.8161, 0.8755], ["N", 0.847, 0.662, 0.6654], ["Hf", 0.5603, 0.1823, 0.7507], ["Hf", 0.8082, 0.637, 0.756], ["O", 0.8024, 0.0526, 0.7228], ["Hf", 0.9478, 0.1217, 0.8633], ["Y", 0.832, 0.414, 0.6879], ["O", 0.4731, 0.9784, 0.9047], ["O", 0.3246, 0.4314, 0.779], ["O", 0.1775, 0.8557, 0.6632], ["N", 0.4965, 0.0129, 0.9608], ["O", 0.6054, 0.0895, 0.7898], ["O", 0.8528, 0.1436, 0.9012], ["N", 0.4042, 0.183, 0.7224], ["N", 0.8126, 0.4653, 0.783], ["Hf", 0.6198, 0.9461, 0.6993], ["O", 0.3459, 0.4235, 0.7181], ["O", 0.1708, 0.3345, 0.6629], ["Y", 0.5772, 0.4452, 0.8101], ["O", 0.2834, 0.1011, 0.843], ["O", 0.4441, 0.9248, 0.8402], ["O", 0.9561, 0.773, 0.7882], ["O", 0.4171, 0.4188, 0.845], ["Y", 0.9902, 0.1548, 0.6908], ["Hf", 0.9695, 0.4456, 0.7523], ["N", 0.9516, 0.2849, 0.7808], ["N", 0.505, 0.9987, 0.6673], ["O", 0.2682, 0.611, 0.8438], ["O", 0.4777, 0.9716, 0.7299], ["O", 0.9564, 0.9454, 0.8485], ["N", 0.3782, 0.6979, 0.901], ["O", 0.3385, 0.1669, 0.663], ["O", 0.1188, 0.7898, 0.8412], ["O", 0.3245, 0.1682, 0.9639], ["O", 0.8314, 0.6508, 0.9605], ["Hf", 0.4668, 0.3539, 0.6915], ["O", 0.037, 0.5144, 0.6625], ["Y", 0.6869, 0.1826, 0.9265], ["Hf", 0.4383, 0.6101, 0.7513], ["Hf", 0.6779, 0.6755, 0.688], ["N", 0.329, 0.6695, 0.9621], ["O", 0.9448, 0.6021, 0.7237], ["O", 0.0163, 0.3726, 0.7122], ["O", 0.7797, 0.6934, 0.9011], ["Hf", 0.977, 0.4591, 0.8876], ["Hf", 0.1085, 0.9562, 0.8124], ["N", 0.2593, 0.6212, 0.7335], ["O", 0.8418, 0.1797, 0.9618], ["O", 0.4471, 0.231, 0.9059]]}, "structure_after_r2scan": {"lattice_angstrom": [[9.228, 5.328, 0.0], [-9.228, 5.328, 0.0], [0.0, 0.0, 43.82]], "sites_fractional": [["Si", 0.002, 0.5071, 0.6255], ["Si", 0.1685, 0.8362, 0.6239], ["Si", 0.0018, 0.9958, 0.6245], ["Si", 0.1695, 0.3327, 0.6246], ["Si", 0.3325, 0.665, 0.6264], ["Si", 0.3342, 0.1648, 0.6252], ["Si", 0.4998, 0.5026, 0.6268], ["Si", 0.6696, 0.8342, 0.6255], ["Si", 0.5032, 0.9984, 0.6284], ["Si", 0.6626, 0.3331, 0.6251], ["Si", 0.8357, 0.6668, 0.6242], ["Si", 0.8332, 0.166, 0.6255], ["C", 0.169, 0.6693, 0.6111], ["C", 0.3376, 0.0006, 0.6115], ["C", 0.1681, 0.1656, 0.6109], ["C", 0.3339, 0.5007, 0.6112], ["C", 0.501, 0.8323, 0.6125], ["C", 0.4982, 0.3344, 0.6113], ["C", 0.6674, 0.6674, 0.6112], ["C", 0.8348, 0.0006, 0.6112], ["C", 0.6664, 0.1664, 0.6121], ["C", 0.832, 0.4976, 0.6108], ["C", 0.0019, 0.8322, 0.6095], ["C", 0.0012, 0.3358, 0.6124], ["Si", 0.1671, 0.6669, 0.568], ["Si", 0.3346, 0.0001, 0.5682], ["Si", 0.1672, 0.1665, 0.5679], ["Si", 0.3337, 0.5003, 0.5682], ["Si", 0.4999, 0.8331, 0.5687], ["Si", 0.4994, 0.3337, 0.5681], ["Si", 0.6663, 0.6667, 0.5681], ["Si", 0.8333, 0.9999, 0.5681], ["Si", 0.6661, 0.1661, 0.5685], ["Si", 0.8329, 0.4992, 0.5679], ["Si", 0.0003, 0.8331, 0.5673], ["Si", 0.9999, 0.334, 0.5684], ["C", 0.1667, 0.5, 0.5537], ["C", 0.3333, 0.8333, 0.5537], ["C", 0.1667, 1.0, 0.5537], ["C", 0.3333, 0.3333, 0.5537], ["C", 0.5, 0.6667, 0.5537], ["C", 0.5, 0.1667, 0.5537], ["C", 0.6667, 0.5, 0.5537], ["C", 0.8333, 0.8333, 0.5537], ["C", 0.6667, 1.0, 0.5537], ["C", 0.8333, 0.3333, 0.5537], ["C", 0.0, 0.6667, 0.5537], ["C", 0.0, 0.1667, 0.5537], ["Si", 0.1667, 0.5, 0.5105], ["Si", 0.3333, 0.8333, 0.5105], ["Si", 0.1667, 1.0, 0.5105], ["Si", 0.3333, 0.3333, 0.5105], ["Si", 0.5, 0.6667, 0.5105], ["Si", 0.5, 0.1667, 0.5105], ["Si", 0.6667, 0.5, 0.5105], ["Si", 0.8333, 0.8333, 0.5105], ["Si", 0.6667, 1.0, 0.5105], ["Si", 0.8333, 0.3333, 0.5105], ["Si", 0.0, 0.6667, 0.5105], ["Si", 0.0, 0.1667, 0.5105], ["C", 0.1667, 0.6667, 0.4961], ["C", 0.3333, 0.0, 0.4961], ["C", 0.1667, 0.1667, 0.4961], ["C", 0.3333, 0.5, 0.4961], ["C", 0.5, 0.8333, 0.4961], ["C", 0.5, 0.3333, 0.4961], ["C", 0.6667, 0.6667, 0.4961], ["C", 0.8333, 0.0, 0.4961], ["C", 0.6667, 0.1667, 0.4961], ["C", 0.8333, 0.5, 0.4961], ["C", 0.0, 0.8333, 0.4961], ["C", 0.0, 0.3333, 0.4961], ["Si", 0.1667, 0.6667, 0.453], ["Si", 0.3333, 0.0, 0.453], ["Si", 0.1667, 0.1667, 0.453], ["Si", 0.3333, 0.5, 0.453], ["Si", 0.5, 0.8333, 0.453], ["Si", 0.5, 0.3333, 0.453], ["Si", 0.6667, 0.6667, 0.453], ["Si", 0.8333, 0.0, 0.453], ["Si", 0.6667, 0.1667, 0.453], ["Si", 0.8333, 0.5, 0.453], ["Si", 0.0, 0.8333, 0.453], ["Si", 0.0, 0.3333, 0.453], ["C", 1.0, 0.5, 0.4388], ["C", 0.1667, 0.8333, 0.4388], ["C", 0.0, 0.0, 0.4388], ["C", 0.1667, 0.3333, 0.4388], ["C", 0.3333, 0.6667, 0.4388], ["C", 0.3333, 0.1667, 0.4388], ["C", 0.5, 0.5, 0.4388], ["C", 0.6667, 0.8333, 0.4388], ["C", 0.5, 1.0, 0.4388], ["C", 0.6667, 0.3333, 0.4388], ["C", 0.8333, 0.6667, 0.4388], ["C", 0.8333, 0.1667, 0.4388], ["Si", 1.0, 0.5, 0.3955], ["Si", 0.1667, 0.8333, 0.3955], ["Si", 0.0, 0.0, 0.3955], ["Si", 0.1667, 0.3333, 0.3955], ["Si", 0.3333, 0.6667, 0.3955], ["Si", 0.3333, 0.1667, 0.3955], ["Si", 0.5, 0.5, 0.3955], ["Si", 0.6667, 0.8333, 0.3955], ["Si", 0.5, 1.0, 0.3955], ["Si", 0.6667, 0.3333, 0.3955], ["Si", 0.8333, 0.6667, 0.3955], ["Si", 0.8333, 0.1667, 0.3955], ["C", 0.1667, 0.6667, 0.3812], ["C", 0.3333, 0.0, 0.3812], ["C", 0.1667, 0.1667, 0.3812], ["C", 0.3333, 0.5, 0.3812], ["C", 0.5, 0.8333, 0.3812], ["C", 0.5, 0.3333, 0.3812], ["C", 0.6667, 0.6667, 0.3812], ["C", 0.8333, 0.0, 0.3812], ["C", 0.6667, 0.1667, 0.3812], ["C", 0.8333, 0.5, 0.3812], ["C", 0.0, 0.8333, 0.3812], ["C", 0.0, 0.3333, 0.3812], ["H", 0.1667, 0.6667, 0.3567], ["H", 0.3333, 0.0, 0.3567], ["H", 0.1667, 0.1667, 0.3567], ["H", 0.3333, 0.5, 0.3567], ["H", 0.5, 0.8333, 0.3567], ["H", 0.5, 0.3333, 0.3567], ["H", 0.6667, 0.6667, 0.3567], ["H", 0.8333, 0.0, 0.3567], ["H", 0.6667, 0.1667, 0.3567], ["H", 0.8333, 0.5, 0.3567], ["H", 0.0, 0.8333, 0.3567], ["H", 0.0, 0.3333, 0.3567], ["Si", 0.9985, 0.4987, 0.008], ["Si", 0.1657, 0.8375, 0.9991], ["Si", 0.998, 0.0007, 0.9988], ["Si", 0.1685, 0.3316, 0.001], ["Si", 0.3325, 0.665, 0.0002], ["Si", 0.3295, 0.1654, 0.0001], ["Si", 0.4965, 0.4995, 0.9991], ["Si", 0.6655, 0.8338, 0.9985], ["Si", 0.4971, 0.0005, 0.9997], ["Si", 0.6612, 0.3282, 0.9989], ["Si", 0.8317, 0.6637, 0.9979], ["Si", 0.8306, 0.1657, 0.9992], ["C", 0.1651, 0.6685, 0.0139], ["C", 0.3311, 0.9993, 0.0148], ["C", 0.1638, 0.1639, 0.0151], ["C", 0.3327, 0.4996, 0.0151], ["C", 0.4991, 0.8334, 0.0143], ["C", 0.4985, 0.3336, 0.0137], ["C", 0.6664, 0.6662, 0.0127], ["C", 0.8316, 0.0002, 0.0135], ["C", 0.6659, 0.1664, 0.0139], ["C", 0.8296, 0.4969, 0.0138], ["C", 0.9967, 0.8321, 0.0129], ["C", 0.9984, 0.3314, 0.0145], ["Si", 0.1671, 0.6678, 0.058], ["Si", 0.3327, 0.9999, 0.0573], ["Si", 0.1664, 0.1658, 0.0574], ["Si", 0.3342, 0.4999, 0.0575], ["Si", 0.5004, 0.8334, 0.0571], ["Si", 0.4994, 0.3331, 0.0569], ["Si", 0.6667, 0.667, 0.0565], ["Si", 0.8325, 0.9996, 0.0568], ["Si", 0.6661, 0.166, 0.0571], ["Si", 0.8319, 0.4993, 0.0579], ["Si", 0.9993, 0.8338, 0.0566], ["Si", 0.9994, 0.3321, 0.0583], ["C", 0.1667, 0.5, 0.0717], ["C", 0.3333, 0.8333, 0.0717], ["C", 0.1667, 1.0, 0.0717], ["C", 0.3333, 0.3333, 0.0717], ["C", 0.5, 0.6667, 0.0717], ["C", 0.5, 0.1667, 0.0717], ["C", 0.6667, 0.5, 0.0717], ["C", 0.8333, 0.8333, 0.0717], ["C", 0.6667, 1.0, 0.0717], ["C", 0.8333, 0.3333, 0.0717], ["C", 0.0, 0.6667, 0.0717], ["C", 0.0, 0.1667, 0.0717], ["Si", 0.1667, 0.5, 0.1149], ["Si", 0.3333, 0.8333, 0.1149], ["Si", 0.1667, 1.0, 0.1149], ["Si", 0.3333, 0.3333, 0.1149], ["Si", 0.5, 0.6667, 0.1149], ["Si", 0.5, 0.1667, 0.1149], ["Si", 0.6667, 0.5, 0.1149], ["Si", 0.8333, 0.8333, 0.1149], ["Si", 0.6667, 1.0, 0.1149], ["Si", 0.8333, 0.3333, 0.1149], ["Si", 0.0, 0.6667, 0.1149], ["Si", 0.0, 0.1667, 0.1149], ["C", 0.1667, 0.6667, 0.1293], ["C", 0.3333, 0.0, 0.1293], ["C", 0.1667, 0.1667, 0.1293], ["C", 0.3333, 0.5, 0.1293], ["C", 0.5, 0.8333, 0.1293], ["C", 0.5, 0.3333, 0.1293], ["C", 0.6667, 0.6667, 0.1293], ["C", 0.8333, 0.0, 0.1293], ["C", 0.6667, 0.1667, 0.1293], ["C", 0.8333, 0.5, 0.1293], ["C", 0.0, 0.8333, 0.1293], ["C", 0.0, 0.3333, 0.1293], ["Si", 0.1667, 0.6667, 0.1724], ["Si", 0.3333, 0.0, 0.1724], ["Si", 0.1667, 0.1667, 0.1724], ["Si", 0.3333, 0.5, 0.1724], ["Si", 0.5, 0.8333, 0.1724], ["Si", 0.5, 0.3333, 0.1724], ["Si", 0.6667, 0.6667, 0.1724], ["Si", 0.8333, 0.0, 0.1724], ["Si", 0.6667, 0.1667, 0.1724], ["Si", 0.8333, 0.5, 0.1724], ["Si", 0.0, 0.8333, 0.1724], ["Si", 0.0, 0.3333, 0.1724], ["C", 1.0, 0.5, 0.1866], ["C", 0.1667, 0.8333, 0.1866], ["C", 0.0, 0.0, 0.1866], ["C", 0.1667, 0.3333, 0.1866], ["C", 0.3333, 0.6667, 0.1866], ["C", 0.3333, 0.1667, 0.1866], ["C", 0.5, 0.5, 0.1866], ["C", 0.6667, 0.8333, 0.1866], ["C", 0.5, 1.0, 0.1866], ["C", 0.6667, 0.3333, 0.1866], ["C", 0.8333, 0.6667, 0.1866], ["C", 0.8333, 0.1667, 0.1866], ["Si", 1.0, 0.5, 0.2298], ["Si", 0.1667, 0.8333, 0.2298], ["Si", 0.0, 0.0, 0.2298], ["Si", 0.1667, 0.3333, 0.2298], ["Si", 0.3333, 0.6667, 0.2298], ["Si", 0.3333, 0.1667, 0.2298], ["Si", 0.5, 0.5, 0.2298], ["Si", 0.6667, 0.8333, 0.2298], ["Si", 0.5, 1.0, 0.2298], ["Si", 0.6667, 0.3333, 0.2298], ["Si", 0.8333, 0.6667, 0.2298], ["Si", 0.8333, 0.1667, 0.2298], ["C", 0.1667, 0.6667, 0.2442], ["C", 0.3333, 0.0, 0.2442], ["C", 0.1667, 0.1667, 0.2442], ["C", 0.3333, 0.5, 0.2442], ["C", 0.5, 0.8333, 0.2442], ["C", 0.5, 0.3333, 0.2442], ["C", 0.6667, 0.6667, 0.2442], ["C", 0.8333, 0.0, 0.2442], ["C", 0.6667, 0.1667, 0.2442], ["C", 0.8333, 0.5, 0.2442], ["C", 0.0, 0.8333, 0.2442], ["C", 0.0, 0.3333, 0.2442], ["H", 0.1667, 0.6667, 0.2686], ["H", 0.3333, 0.0, 0.2686], ["H", 0.1667, 0.1667, 0.2686], ["H", 0.3333, 0.5, 0.2686], ["H", 0.5, 0.8333, 0.2686], ["H", 0.5, 0.3333, 0.2686], ["H", 0.6667, 0.6667, 0.2686], ["H", 0.8333, 0.0, 0.2686], ["H", 0.6667, 0.1667, 0.2686], ["H", 0.8333, 0.5, 0.2686], ["H", 0.0, 0.8333, 0.2686], ["H", 0.0, 0.3333, 0.2686], ["O", 0.6596, 0.491, 0.7163], ["Hf", 0.8044, 0.2614, 0.8098], ["Hf", 0.8012, 0.7343, 0.8582], ["O", 0.6596, 0.3253, 0.9616], ["Hf", 0.4375, 0.5876, 0.8664], ["O", 0.6765, 0.8358, 0.664], ["O", 0.7787, 0.9107, 0.7855], ["O", 0.1338, 0.5999, 0.7852], ["N", 0.9646, 0.4068, 0.8392], ["Y", 0.6297, 0.4659, 0.9278], ["N", 0.1229, 0.0985, 0.7892], ["O", 0.1399, 0.2567, 0.8505], ["N", 0.5002, 0.508, 0.6664], ["O", 0.2904, 0.9248, 0.7888], ["Y", 0.1758, 0.4059, 0.8141], ["Hf", 0.0151, 0.1765, 0.9358], ["O", 0.6379, 0.5867, 0.7729], ["Hf", 0.0086, 0.7037, 0.6915], ["O", 0.7957, 0.395, 0.907], ["O", 0.1927, 0.8194, 0.7212], ["O", 0.1075, 0.1365, 0.7319], ["Hf", 0.2925, 0.7745, 0.758], ["O", 0.1158, 0.3863, 0.9094], ["Hf", 0.6246, 0.8874, 0.8132], ["O", 0.7955, 0.0782, 0.8348], ["O", 0.831, 0.1628, 0.6635], ["O", 0.6596, 0.8384, 0.9611], ["O", 0.2038, 0.8996, 0.9008], ["O", 0.5674, 0.7312, 0.7177], ["Hf", 0.455, 0.0781, 0.8208], ["O", 0.1082, 0.1211, 0.9001], ["Y", 0.003, 0.739, 0.9242], ["O", 0.006, 0.9874, 0.661], ["O", 0.8816, 0.755, 0.7198], ["O", 0.6499, 0.3313, 0.663], ["O", 0.1688, 0.8453, 0.9615], ["Hf", 0.9843, 0.5932, 0.8174], ["O", 0.632, 0.2554, 0.8348], ["O", 0.4872, 0.4983, 0.9613], ["N", 0.4592, 0.2199, 0.7843], ["O", 0.0864, 0.6263, 0.8955], ["Hf", 0.945, 0.0752, 0.7643], ["Hf", 0.2727, 0.4953, 0.694], ["N", 0.6239, 0.7369, 0.8451], ["Hf", 0.3411, 0.0262, 0.9335], ["O", 0.9944, 0.0091, 0.9614], ["Hf", 0.3095, 0.2319, 0.8765], ["Hf", 0.4905, 0.8256, 0.9385], ["O", 0.413, 0.4376, 0.9022], ["O", 0.7201, 0.236, 0.7301], ["O", 0.7984, 0.5747, 0.8378], ["O", 0.4605, 0.7537, 0.781], ["Hf", 0.3037, 0.4927, 0.9347], ["O", 0.3199, 0.6516, 0.6638], ["Hf", 0.2935, 0.226, 0.7587], ["Hf", 0.339, 0.9853, 0.6922], ["N", 0.1635, 0.3285, 0.9629], ["Hf", 0.2963, 0.7937, 0.875], ["N", 0.8452, 0.671, 0.6625], ["Hf", 0.5423, 0.1385, 0.7517], ["Hf", 0.8191, 0.604, 0.7552], ["O", 0.8124, 0.0277, 0.7218], ["Hf", 0.9556, 0.1034, 0.8632], ["Y", 0.8306, 0.3422, 0.6899], ["O", 0.4712, 0.9626, 0.9049], ["O", 0.342, 0.4176, 0.7816], ["O", 0.172, 0.8447, 0.6621], ["N", 0.4949, 0.0047, 0.9606], ["O", 0.6119, 0.0663, 0.7908], ["O", 0.8645, 0.1598, 0.8989], ["N", 0.3991, 0.1576, 0.7225], ["N", 0.8243, 0.444, 0.7841], ["Hf", 0.6236, 0.9329, 0.6997], ["O", 0.3712, 0.4069, 0.7219], ["O", 0.1739, 0.3284, 0.6622], ["Y", 0.5882, 0.4254, 0.8113], ["O", 0.2923, 0.0826, 0.8442], ["O", 0.4549, 0.9055, 0.8414], ["O", 0.9701, 0.7505, 0.7875], ["O", 0.4246, 0.4006, 0.8459], ["Y", 0.0048, 0.1386, 0.6907], ["Hf", 0.0362, 0.4481, 0.7499], ["N", 0.9741, 0.2729, 0.779], ["N", 0.5055, 0.99, 0.6682], ["O", 0.2826, 0.5964, 0.845], ["O", 0.4699, 0.9362, 0.7302], ["O", 0.9677, 0.9291, 0.8478], ["N", 0.3943, 0.6862, 0.9016], ["O", 0.3436, 0.158, 0.6633], ["O", 0.1302, 0.7713, 0.8409], ["O", 0.3229, 0.1573, 0.9634], ["O", 0.8316, 0.6411, 0.961], ["Hf", 0.4896, 0.3383, 0.6921], ["O", 0.0029, 0.5297, 0.6632], ["Y", 0.681, 0.1754, 0.9258], ["Hf", 0.4622, 0.5964, 0.7549], ["Hf", 0.6957, 0.6712, 0.6898], ["N", 0.3286, 0.663, 0.9617], ["O", 0.9384, 0.5392, 0.7242], ["O", 0.0497, 0.363, 0.7087], ["O", 0.7877, 0.6773, 0.9007], ["Hf", 0.9731, 0.4207, 0.8865], ["Hf", 0.1186, 0.9336, 0.8117], ["N", 0.2631, 0.5865, 0.7361], ["O", 0.841, 0.1753, 0.9612], ["O", 0.4495, 0.211, 0.9062]]}, "definitions": "The barrier for holes is the channel's valence edge less the insulator's, and that for electrons is the insulator's conduction edge less the channel's. By our own rule, the glass's valence edge passes over one filled level for every 20 anions, which in oxides usually puts it 0.2 to 0.7 eV under the highest, and with nitrogen can put it further. Its conduction edge passes over up to as many empty levels that are spread over fewer than ten atoms.", "run_times": ["r²SCAN and HSE06 on the channel's crystal (8 atoms): 8 s on 16 vCPUs (Intel Xeon).", "melt, quench and vibrations of the glass with PET-MAD, 6 runs (101 atoms): 1,137 to 1,659 s each on 4 vCPUs (AMD EPYC, Intel Xeon).", "r²SCAN relaxation of the glass in the DFT code, 6 runs (101 atoms): 248 to 1,466 s each on 16 vCPUs (Intel Xeon).", "levels of the glass in the DFT code, once with HSE06 and twice with dielectric-dependent PBE0, 6 runs (101 atoms): 626 to 1,851 s each on 16 vCPUs (Intel Xeon).", "melt and quench of the insulator on the channel with PET-MAD, 10 runs (274 atoms): 930 to 1,544 s each on 16 vCPUs (AMD EPYC, Intel Xeon).", "r²SCAN relaxation of the stack in the DFT code, 10 runs (370 atoms): 264 to 999 s each on 16 vCPUs (Intel Xeon)."]}